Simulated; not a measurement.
{"formula": "Cs3NaZn2Sn2", "space_group": "Pm", "property": "Mössbauer parameters", "of": {"nucleus": "119Sn"}, "method": {"name": "r²SCAN", "program": "dft", "known_error": "In our tests its isomer shifts missed 27 measured ones by 0.12 mm/s on average, and its splittings were typically a quarter off, and too large for tin(II)."}, "notes": ["The parameters are for atoms at rest. Velocities are for the γ ray of 23.87 keV. The splitting has the sign of eQVzz, for the excited level's tabulated quadrupole moment Q of −132 mb (Stone, IAEA, INDC(NDS)-0833, 2021). A site's number counts its element's sites in the structure's order.", "The isomer shift is against CaSnO₃ or SnO₂, from the density at the nucleus by a straight line that is fitted to the measured shifts of 27 sites. How well it ranks similar crystals hasn't been tested.", "Spin–orbit coupling is left out, which can move the gradients at and beside Sn. In our tests it moved some heavy elements' by next to nothing, and Bi's in Bi₂Se₃ by over half.", "Where the asymmetry is near 1, the signs and Vzz's axis say little."], "caution": "The crystal's structure or ground state is in some doubt; see the notes after the results.", "structure": {"cell": {"a": 6.888, "b": 6.237, "c": 7.807, "beta": 105.14}, "sites": [["Cs", "1a", 0, 0, 0], ["Cs", "1a", 0.3725, 0, 0.6992], ["Cs", "1b", 0.1301, 0.5, 0.3613], ["Na", "1b", 0.7363, 0.5, 0.6507], ["Zn", "2c", 0.5912, 0.2322, 0.2186], ["Sn", "1a", 0.8052, 0, 0.4728], ["Sn", "1b", 0.4516, 0.5, 0.9635]], "relaxed_in": "r²SCAN", "starting_structure": "a calculated one from the Open Quantum Materials Database"}, "values": {"sites": {"Sn1": {"isomer_shift_mm_per_s": 2.02, "quadrupole_splitting_mm_per_s": 0.25, "Vzz_1e21_V_per_m2": -2.81, "asymmetry": 0.68, "Vzz_axis": "at 68° to its shortest bond (to Zn)"}, "Sn2": {"isomer_shift_mm_per_s": 2.05, "quadrupole_splitting_mm_per_s": 0.24, "Vzz_1e21_V_per_m2": 2.54, "asymmetry": 0.98}}, "mean_isomer_shift_mm_per_s": 2.03}, "ground_state": {"method": "r²SCAN", "program": "dft", "energy_above_hull_meV_per_atom": 46, "magnetic_order": "none"}, "notes_on_the_results": {"notes": ["At Sn2 the asymmetry is so near 1 that the quadrupole splitting and Vzz have no sign.", "By Löwdin's projections, Sn1's valence shell holds 1.59 s and 3.62 p electrons, of which the p orbital along the axis of Vzz holds 1.22 electrons, and the two across it 1.20 each on average; Sn2's valence shell holds 1.60 s and 3.59 p electrons, of which the p orbital along the axis of Vzz holds 1.21 electrons, and the two across it 1.19 each on average. These counts move charge from anions to cations, so they compare only between sites with like neighbours, and to about 0.03 electron. In our tests an imbalance of under 0.2 electron followed the gradient poorly. In a few test crystals an s electron was worth about +3.6 mm/s of shift, and a p electron −0.4.", "The remaining notes are on the crystal's structure and ground state.", "The crystal's relaxation moved far from the starting structure.", "In r²SCAN, a gap as narrow as this crystal's is often half the real one, or less."]}, "run_times": {"this_property": ["r²SCAN single point with electric field gradients (8 atoms, 120 k-points): 49 s on 4 vCPUs (Intel Xeon).", "r²SCAN single point (8 atoms, 120 k-points): 67 s on 4 vCPUs (Intel Xeon).", "Together these used 7.7 vCPU-minutes."]}}